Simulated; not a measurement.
{"material": "amorphous SiO₂/largely crystalline HfO₂ with an oxide layer of 75% Sc and 25% Ta", "family": "dipole layers between amorphous silica and largely crystalline hafnia", "design": {"dopant": "Ta", "codopant": "Sc", "share": 75}, "added_cations_1e14_per_cm2": {"Sc": 5.44, "Ta": 1.81}, "method": "Learned potentials made this structure. NEP89 quenched the two films, and PET-MAD relaxed them, and then, with every mass set to 25 u, melted the middle of the stack at 5000 K, held it at 3200 K for 4.5 ps, cooled it to 1400 K in 9 ps and then to 100 K, and relaxed it. r²SCAN at 500 eV (PAW, Γ point, dipole correction) then relaxed it for up to 12 steps, towards 0.12 eV/Å. Atoms tagged 0 stayed where the potentials put them, and those tagged 2 moved as one body. The undoped stacks' and crystalline oxides' values were calculated beforehand in the DFT code, with the same PAW files. A threshold shift is the vacuum step of a blank, which is the same stack with a layer of HfO₂, less this stack's.", "check_against_measurements": "This method missed its check: for six elements, differences between mean shifts were 0.32 V off, where 0.25 was allowed and predicting no change gives 0.44. That supports a large change's direction, and not its size. The other quantities are unchecked. Measured with Sc alone, in other stacks: −0.05 V for a whole film of its oxide, with fixed charge taken out (Adachi et al., ECS Transactions 11(4), 157, 2007).", "limits": "There is no silicon channel, gate metal or fixed charge, and the layer was put at the interface by hand. The potentials have no explicit long-range electrostatics. PET-MAD's energies favour large dipoles more than r²SCAN's do, so it probably exaggerates differences between layers. The slab's free faces can set its gap. The melt's height is fixed by an assumed volume for each oxide, which the added thickness mostly repeats.", "note": "This is one small glass. Its step scatters from glass to glass by 0.6 to 1.2 V, depending on the layer, so only the mean of many is a prediction. A state's shares are as the DFT code divides it among the atoms, and another division would give other shares.", "zero_of_the_shifts": "The blank only adds HfO₂ to HfO₂, which should shift nothing, yet its vacuum step lies 0.26 ± 0.05 V from that of the stack with no layer, for an unknown cause. So the zero of these shifts is unsure by about that much, and those from the blank were mostly more negative than the measured ones. This layer's mean shift is negative from the blank and positive from the stack with no layer, so the calculation doesn't show which way it moves a threshold.", "threshold_shift_of_all_cells_V": {"mean": -0.131, "standard_error": 0.081, "cells": 126, "mean_from_the_stack_with_no_layer": 0.129}, "r2SCAN": {"vacuum_step_hafnia_less_silica_eV": -1.656, "slab_gap_eV": 4.155, "highest_filled_state_shares": {"O": 0.96, "Si": 0.03, "Hf": 0.01, "Sc": 0.01, "Ta": 0.0}, "lowest_empty_state_shares": {"O": 0.29, "Si": 0.01, "Hf": 0.05, "Sc": 0.56, "Ta": 0.09}, "threshold_shift_V": 0.039, "largest_force_left_eV_per_angstrom": 0.048, "dopants": {"Sc": {"effective_coordination_number": 4.35, "oxygen_bond_angstrom": 2.039, "share_of_its_oxygens_on_Si": 0.38, "share_of_its_oxygens_on_Hf": 0.52}, "Ta": {"effective_coordination_number": 4.61, "oxygen_bond_angstrom": 1.913, "share_of_its_oxygens_on_Si": 0.2, "share_of_its_oxygens_on_Hf": 0.5}}, "Si_O_Si_bridges": 43, "oxygens_on_one_Si": 10, "O_O_bonds": 0}, "structure_from_the_learned_potentials": {"cell_angstrom": [10.5, 10.5, 29.0], "elements": "O O O O Si O Si O O O O O Si O O Si Si Si O Si Si O O O Si O Si O O Si O O O Si O O O O O Si Si O O Si O O O O O Si Si O O O O O O Si Si O Si O O O Si Si O O Si O O Si O O Hf Hf O O O O O O O O O Hf Hf O Hf O Hf Hf Hf Hf O O Hf O Hf O O O O O O O O Hf Hf O Hf Hf Hf O O O Hf O O O O O O Hf O Hf O O O O O O Hf Hf O O O Hf O O O O Hf Hf O O Sc O Sc O Ta O Ta O Sc Sc O O O O O Sc O O O Sc", "tags": "1011000011011110101110010000111011011111000100010111010000001110010100101121121211222112121112222122121112122222112222212112111112122121111222121111111111111111111111", "positions_angstrom": [[4.974, 7.961, 10.321], [8.443, 6.073, 7.856], [7.335, 8.183, 11.616], [5.618, 10.21, 11.878], [9.724, 2.888, 8.337], [2.887, 0.908, 8.041], [4.263, 3.494, 7.009], [10.034, 6.24, 5.846], [0.906, 9.181, 10.068], [2.197, 10.349, 12.012], [4.219, 4.968, 6.342], [8.949, 6.353, 10.584], [3.445, 1.832, 9.268], [4.859, 5.318, 10.354], [0.416, 0.221, 14.681], [7.697, 0.242, 5.867], [2.15, 1.487, 12.002], [8.454, 5.959, 6.222], [6.868, 2.009, 10.898], [2.045, 6.531, 12.155], [4.202, 7.495, 14.183], [3.634, 6.554, 8.204], [2.22, 6.694, 6.04], [8.96, 3.374, 11.814], [1.938, 1.7, 6.955], [7.77, 4.581, 5.632], [6.352, 8.117, 6.126], [4.83, 7.526, 5.982], [7.61, 4.195, 9.79], [6.02, 0.641, 10.631], [9.072, 7.103, 13.337], [3.028, 2.708, 6.253], [8.914, 8.804, 9.027], [8.754, 5.361, 9.306], [8.655, 2.882, 7.149], [9.152, 1.948, 9.53], [5.134, 8.075, 13.016], [6.762, 0.675, 15.267], [2.437, 2.067, 10.52], [8.246, 2.812, 10.548], [7.491, 9.409, 8.51], [9.236, 10.458, 5.423], [0.541, 7.594, 7.94], [0.985, 9.296, 11.665], [6.641, 9.567, 5.394], [3.904, 3.24, 8.601], [10.012, 4.357, 8.972], [6.82, 10.077, 9.767], [6.643, 8.289, 7.709], [4.082, 6.62, 9.834], [8.137, 6.828, 11.986], [1.135, 7.877, 12.358], [7.672, 0.173, 7.501], [10.121, 9.951, 12.246], [0.144, 10.117, 7.708], [0.609, 8.67, 5.539], [5.844, 3.1, 6.838], [0.024, 8.908, 8.788], [0.727, 7.261, 6.34], [7.322, 1.73, 5.314], [10.227, 0.711, 13.264], [0.57, 1.842, 12.391], [2.709, 6.756, 10.69], [1.306, 0.767, 5.783], [0.179, 10.134, 6.078], [5.753, 8.571, 11.636], [0.671, 2.4, 7.756], [8.75, 1.136, 13.721], [3.73, 6.478, 6.606], [7.495, 7.1, 5.58], [4.715, 1.089, 9.857], [7.357, 3.101, 6.221], [7.756, 10.297, 18.487], [10.102, 1.837, 20.025], [7.314, 7.071, 23.257], [0.959, 3.601, 19.555], [2.086, 1.857, 19.471], [8.461, 1.821, 23.685], [2.054, 5.214, 19.286], [8.788, 3.572, 21.872], [7.18, 2.101, 19.3], [10.146, 8.924, 20.023], [3.211, 5.317, 23.683], [0.814, 3.568, 21.68], [0.774, 8.82, 23.638], [8.905, 1.667, 18.419], [8.914, 5.623, 18.448], [8.463, 8.819, 23.686], [7.231, 2.7, 14.539], [6.062, 3.573, 21.673], [3.409, 1.683, 17.924], [5.747, 3.577, 19.511], [1.175, 10.386, 19.468], [7.314, 3.571, 23.259], [3.217, 8.824, 23.682], [6.021, 8.822, 23.627], [4.653, 8.823, 22.152], [9.898, 3.709, 18.123], [9.905, 8.821, 22.163], [3.216, 1.821, 23.681], [7.158, 4.939, 19.036], [3.533, 3.571, 21.864], [10.107, 5.354, 20.087], [4.836, 5.311, 20.129], [10.22, 0.058, 17.954], [3.537, 7.072, 21.872], [3.575, 1.155, 15.69], [4.653, 1.823, 22.152], [7.316, 0.07, 23.259], [0.772, 1.822, 23.64], [9.904, 1.822, 22.164], [2.066, 3.57, 23.262], [6.028, 0.168, 19.48], [8.831, 3.869, 14.374], [8.786, 7.074, 21.867], [6.016, 5.322, 23.629], [2.066, 7.071, 23.263], [6.063, 7.07, 21.671], [0.815, 7.074, 21.678], [4.589, 3.444, 17.867], [3.536, 0.074, 21.865], [8.949, 5.812, 16.436], [7.834, 7.396, 18.87], [2.071, 0.07, 23.264], [6.582, 3.865, 15.995], [5.914, 6.905, 19.428], [5.131, 6.49, 17.731], [3.722, 8.847, 15.077], [0.336, 5.492, 14.805], [0.769, 5.325, 23.631], [5.295, 8.815, 19.909], [8.459, 5.324, 23.682], [4.65, 5.32, 22.154], [1.229, 7.002, 19.658], [6.02, 1.824, 23.626], [10.432, 7.137, 18.13], [2.219, 8.69, 19.644], [5.085, 5.036, 16.359], [5.971, 3.176, 13.187], [8.789, 0.071, 21.873], [0.815, 0.07, 21.683], [6.064, 0.07, 21.672], [9.133, 8.793, 18.193], [9.9, 5.324, 22.158], [5.108, 6.541, 15.073], [1.192, 5.19, 12.166], [1.891, 9.698, 15.769], [2.268, 10.426, 17.636], [8.759, 0.174, 15.54], [0.823, 3.042, 14.614], [9.849, 7.008, 15.109], [7.099, 5.683, 12.347], [2.622, 2.764, 15.044], [2.012, 2.797, 16.915], [5.084, 10.352, 15.79], [10.401, 4.019, 13.021], [5.04, 0.31, 17.731], [3.046, 6.642, 13.438], [4.722, 1.737, 19.966], [0.83, 8.072, 15.49], [8.903, 1.983, 16.418], [9.984, 3.879, 15.946], [3.593, 4.28, 15.208], [3.002, 2.142, 13.189], [8.834, 8.688, 16.142], [6.035, 4.326, 11.57]]}, "structure_after_r2SCAN": {"cell_angstrom": [10.5, 10.5, 29.0], "elements": "O O O O Si O Si O O O O O Si O O Si Si Si O Si Si O O O Si O Si O O Si O O O Si O O O O O Si Si O O Si O O O O O Si Si O O O O O O Si Si O Si O O O Si Si O O Si O O Si O O Hf Hf O O O O O O O O O Hf Hf O Hf O Hf Hf Hf Hf O O Hf O Hf O O O O O O O O Hf Hf O Hf Hf Hf O O O Hf O O O O O O Hf O Hf O O O O O O Hf Hf O O O Hf O O O O Hf Hf O O Sc O Sc O Ta O Ta O Sc Sc O O O O O Sc O O O Sc", "tags": "1011000011011110101110010000111011011111000100010111010000001110010100101121121211222112121112222122121112122222112222212112111112122121111222121111111111111111111111", "positions_angstrom": [[4.719, 7.915, 10.452], [8.443, 6.073, 7.856], [7.146, 8.078, 11.636], [5.537, 10.153, 11.885], [9.724, 2.888, 8.337], [2.887, 0.908, 8.041], [4.263, 3.494, 7.009], [10.034, 6.24, 5.846], [0.961, 9.127, 10.034], [2.029, 10.306, 12.055], [4.219, 4.968, 6.342], [8.785, 6.285, 10.573], [3.368, 1.848, 9.288], [4.775, 5.278, 10.312], [0.023, -0.045, 14.552], [7.697, 0.242, 5.867], [1.889, 1.439, 11.961], [8.454, 5.959, 6.222], [6.811, 1.923, 10.788], [1.848, 6.374, 12.056], [3.993, 7.279, 14.13], [3.634, 6.554, 8.204], [2.22, 6.694, 6.04], [8.75, 3.402, 11.728], [1.938, 1.7, 6.955], [7.77, 4.581, 5.632], [6.352, 8.117, 6.126], [4.83, 7.526, 5.982], [7.543, 4.12, 9.636], [5.92, 0.57, 10.622], [8.869, 6.909, 13.305], [3.028, 2.708, 6.253], [8.914, 8.836, 9.068], [8.699, 5.309, 9.276], [8.655, 2.882, 7.149], [9.157, 1.92, 9.508], [4.994, 8.092, 13.154], [6.341, 0.357, 15.057], [2.277, 2.03, 10.495], [8.155, 2.76, 10.445], [7.491, 9.409, 8.51], [9.236, 10.458, 5.423], [0.541, 7.594, 7.94], [0.888, 9.204, 11.631], [6.641, 9.567, 5.394], [3.904, 3.24, 8.601], [10.012, 4.357, 8.972], [6.674, 10.008, 9.718], [6.643, 8.289, 7.709], [3.942, 6.557, 9.841], [7.928, 6.696, 11.951], [1.05, 7.786, 12.32], [7.672, 0.173, 7.501], [9.941, 9.786, 12.07], [0.144, 10.117, 7.708], [0.609, 8.67, 5.539], [5.844, 3.1, 6.838], [0.024, 8.908, 8.788], [0.727, 7.261, 6.34], [7.322, 1.73, 5.314], [9.92, 0.524, 13.121], [0.272, 1.693, 12.283], [2.493, 6.528, 10.577], [1.306, 0.767, 5.783], [0.179, 10.134, 6.078], [5.577, 8.506, 11.714], [0.671, 2.4, 7.756], [8.402, 0.879, 13.514], [3.73, 6.478, 6.606], [7.495, 7.1, 5.58], [4.584, 1.095, 9.966], [7.357, 3.101, 6.221], [7.199, 9.913, 18.357], [9.528, 1.434, 19.875], [6.732, 6.676, 23.107], [0.399, 3.211, 19.391], [1.53, 1.47, 19.402], [7.88, 1.426, 23.535], [1.469, 4.838, 19.18], [8.206, 3.177, 21.722], [6.626, 1.708, 19.181], [9.568, 8.517, 19.875], [2.63, 4.922, 23.533], [0.232, 3.173, 21.529], [0.193, 8.425, 23.488], [8.339, 1.279, 18.266], [8.331, 5.251, 18.301], [7.881, 8.424, 23.535], [6.815, 2.392, 14.375], [5.481, 3.178, 21.522], [2.893, 1.325, 17.873], [5.204, 3.198, 19.366], [0.603, 10.022, 19.336], [6.732, 3.176, 23.109], [2.636, 8.429, 23.532], [5.44, 8.427, 23.476], [4.072, 8.428, 22.002], [9.304, 3.322, 18.007], [9.324, 8.426, 22.013], [2.635, 1.426, 23.531], [6.547, 4.57, 18.796], [2.952, 3.176, 21.714], [9.52, 4.989, 19.936], [4.279, 4.918, 19.986], [9.667, -0.318, 17.82], [2.956, 6.676, 21.722], [3.047, 0.877, 15.601], [4.071, 1.428, 22.002], [6.735, -0.326, 23.108], [0.191, 1.427, 23.49], [9.323, 1.427, 22.014], [1.485, 3.174, 23.112], [5.476, -0.217, 19.328], [8.407, 3.564, 14.266], [8.204, 6.679, 21.717], [5.435, 4.927, 23.479], [1.485, 6.676, 23.113], [5.482, 6.674, 21.52], [0.234, 6.679, 21.528], [4.092, 3.062, 17.717], [2.955, -0.321, 21.715], [8.41, 5.452, 16.308], [7.258, 7.023, 18.713], [1.49, -0.325, 23.114], [6.076, 3.472, 15.839], [5.335, 6.533, 19.283], [4.496, 6.173, 17.616], [3.35, 8.54, 15.05], [-0.066, 5.174, 14.842], [0.188, 4.93, 23.48], [4.722, 8.44, 19.768], [7.878, 4.929, 23.532], [4.069, 4.925, 22.004], [0.634, 6.63, 19.502], [5.439, 1.429, 23.476], [9.861, 6.764, 17.945], [1.628, 8.312, 19.506], [4.642, 4.738, 16.24], [5.638, 2.959, 12.981], [8.208, -0.324, 21.722], [0.234, -0.325, 21.533], [5.483, -0.325, 21.522], [8.566, 8.424, 18.052], [9.319, 4.929, 22.008], [4.863, 6.258, 14.988], [0.916, 5.092, 12.164], [1.485, 9.412, 15.663], [1.745, 10.102, 17.544], [8.339, -0.161, 15.305], [0.367, 2.729, 14.576], [9.452, 6.716, 15.121], [6.878, 5.565, 12.302], [2.147, 2.556, 15.069], [1.487, 2.518, 16.937], [4.633, 10.126, 15.606], [10.114, 3.921, 13.03], [4.532, -0.037, 17.569], [2.957, 6.426, 13.244], [4.147, 1.344, 19.804], [0.427, 7.789, 15.487], [8.407, 1.605, 16.26], [9.472, 3.526, 15.871], [3.031, 4.138, 15.234], [2.637, 2.13, 13.196], [8.353, 8.356, 15.992], [5.902, 4.179, 11.453]]}, "run_times": ["melt and quench of 2 cells with the learned potential PET-MAD, 64 runs (166 atoms): 2,144 to 5,477 s each on 4 vCPUs (AMD EPYC, Intel Xeon).", "r²SCAN relaxation, 127 runs (166 atoms): 121 to 1,001 s each on 16 vCPUs (AMD EPYC, Intel Xeon).", "HSE06 single point, 4 runs (166 atoms): 422 to 528 s each on 16 vCPUs (AMD EPYC)."]}